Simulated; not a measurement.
{"formula": "CsEuZnSe3", "space_group": "Cmcm", "property": "altermagnetism and spin splitting", "method": {"name": "r²SCAN+rVV10", "program": "dft", "known_error": "Its classing of a given order agreed with a second analysis for all 137 antiferromagnets in our tests, so it is as sure as the calculated order and structure."}, "notes": ["The remaining notes are on the crystal's structure and ground state.", "r²SCAN puts Eu's filled 4f levels too high, which narrows the gap of a compound of divalent Eu or closes it, and its volume can be 5% too small."], "caution": "The crystal's structure or ground state is in some doubt; see the notes after the results.", "values": {"is_altermagnet": false, "largest_spin_moment_within_a_sphere_μB": 6.42, "best_other_order_less_best_altermagnet_meV_per_magnetic_atom": -9.6}, "structure": {"cell": {"a": 4.204, "b": 15.626, "c": 11.234}, "sites": [["Cs", "4c", 0, 0.261, 0.25], ["Eu", "4a", 0, 0, 0], ["Zn", "4c", 0, 0.5412, 0.25], ["Se", "4c", 0, 0.9476, 0.25], ["Se", "8f", 0, 0.3786, 0.5644]], "relaxed_in": "r²SCAN+rVV10", "starting_structure": "a calculated one, made by putting other elements into a structure from the Materials Project or the Crystallography Open Database and relaxing it with the learned potential PET-OMat"}, "ground_state": {"method": "r²SCAN+rVV10", "program": "dft", "energy_above_hull_meV_per_atom": 22, "magnetic_order": "antiferromagnetic", "kind_of_order_is_decided_in_this_method": false}, "notes_on_the_results": {"notes": ["In the calculated order, spins are parallel out to 7.02 Å, and opposed in all of the Eu–Eu pairs at 8.09 Å and in none at 8.41 Å. The real crystal's pattern can be another.", "It isn't an altermagnet, since a translation takes one spin's atoms to the other's, which makes the two spins' bands the same at every k-point. Of the orders that were searched, the best altermagnet lies 9.6 meV per Eu higher. That compares the best order of each sort on the structure and k-points of the search's rougher runs, and so leaves out what each gains by relaxing.", "The remaining notes are on the crystal's structure and ground state.", "The magnetic order is undecided, since the lowest states are too close to rank with confidence.", "r²SCAN+rVV10 can choose the wrong magnetic order in a metal."]}}